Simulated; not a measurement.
{"formula": "NaSnBrF2", "space_group": "P2_1/m", "property": "orbital make-up of the electronic states", "method": {"name": "r²SCAN, with Löwdin's projections of the states", "program": "our DFT code", "known_error": "In our tests on 61 crystals, our DFT code and VASP agreed within 0.05 eV on a centre and 1 point on a share nine times in ten, but another choice of orbitals often changes a share by 10 to 60% of itself, and typically moves a centre by 0.1 eV, or by 0.3 for an early metal's d and 0.7 for a metal's p."}, "notes": ["Our DFT code projects the states on free atoms' orbitals, made orthogonal by Löwdin's method, and our own script averages over energy, so counts and shares are approximate.", "A shell's centre is the mean energy of the middle 80% of its filled states, over all its element's atoms, and its marks are the means around their 10% and 90% points. Its count includes its share of the bonds, so a formally empty shell has one too.", "What a shell has below the lowest energy that is counted, as in the 2s bands of N, O and F, is left out, so its count can be short.", "Energies are from the valence-band top, and states are counted down to −12 eV, or −17 for Sn 5s. A shell may have gaps between its marks, so its centre is a mean and needn't be a level. Weight in a distant band can pull a mark far out, and the centre too.", "The shares of the highest filled and the lowest empty state are means over any states that are degenerate with them. Those within 0.3 eV can differ, since a flatter band nearby can outweigh that state.", "The rest of the states lies in shells that aren't named, such as most elements' outer s, or in no orbital, as between the atoms. Most metals' empty p shells aren't projected on, so their neighbours' counts and shares take in part of that weight.", "These states are calculated without spin–orbit coupling, which would split Br 4p and Sn 5p.", "The remaining notes are on the crystal's structure and ground state.", "The gap of a halide in r²SCAN is typically 25 to 35% too narrow, by our tests."], "values": {"filled_shells": {"Sn 5s": {"electrons_per_atom": 1.8, "centre_eV": -3.98, "lower_mark_eV": -7.4, "upper_mark_eV": -0.3}, "Sn 5p": {"electrons_per_atom": 1.0, "centre_eV": -3.54, "lower_mark_eV": -5.4, "upper_mark_eV": -0.8}, "Br 4p": {"electrons_per_atom": 5.5, "centre_eV": -1.65, "lower_mark_eV": -3.1, "upper_mark_eV": -0.5}, "F 2p": {"electrons_per_atom": 5.7, "centre_eV": -4.47, "lower_mark_eV": -6.2, "upper_mark_eV": -3.2}}, "shares_within_0.3_eV_of_the_valence_band_top_percent": {"Br 4p": 54, "Sn 5s": 28, "F 2p": 11, "Sn 5p": 6, "the rest": 2}, "shares_within_0.3_eV_of_the_conduction_band_bottom_percent": {"Sn 5p": 72, "Br 4p": 7, "F 2p": 6, "Sn 5s": 1, "the rest": 15}, "shares_of_the_highest_filled_state_percent": {"Br 4p": 57, "Sn 5s": 27, "F 2p": 10, "Sn 5p": 5, "the rest": 1}, "shares_of_the_lowest_empty_state_percent": {"Sn 5p": 74, "Br 4p": 7, "F 2p": 5, "the rest": 14}}, "structure": {"cell": {"a": 6.611, "b": 4.003, "c": 7.992, "beta": 101.88}, "sites": [["Na", "2e", 0.171, 0.25, 0.4152], ["Sn", "2e", 0.2061, 0.25, 0.8886], ["Br", "2e", 0.5822, 0.25, 0.3166], ["F", "2e", 0.9767, 0.25, 0.1105], ["F", "2e", 0.9994, 0.25, 0.6531]], "relaxed_in": "r²SCAN", "starting_structure": "a calculated one from the Alexandria database"}, "ground_state": {"method": "r²SCAN", "program": "our DFT code", "energy_above_hull_meV_per_atom": 11, "magnetic_order": "none"}, "run_times": {"this_property": ["Our DFT code, r²SCAN single point with density of states (10 atoms, 96 k-points, 882-point k-mesh for the density of states): 9 s on 16 vCPUs (AMD EPYC)."]}}